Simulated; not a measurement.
{"formula": "BaHf(PO4)2", "space_group": "P-3m1", "property": "point defect", "of": {"defect": "interstitial O"}, "method": {"name": "r²SCAN supercell at one k-point, searched from several starting structures in PBEsol, corrected for its size, and set against HSE06's band edges", "program": "VASP 6.6.1, with our DFT code for the band edges and the permittivity, and pydefect 0.10.1 for the correction"}, "notes": ["Charges from +2 to −2 were calculated, in a supercell of 96 atoms whose images lie 10.5 Å apart. There, at one mean-value k-point, away from Γ, VASP relaxed twelve defect structures with PBEsol, and then, with r²SCAN, the best at each charge that the defect held. A relaxation stops, often at its first step in the second functional, once it is predicted to gain under 4 meV more in the first or 8 meV in the second, and that gain is counted. One that runs out of steps may have up to 50 meV left. The size correction (after Kumagai and Oba) uses a static permittivity of 8.9 to 13.9 by axis.", "The band edges are HSE06's, by our DFT code, 6.3 eV apart. Aligned by the mean electrostatic potential, HSE06's valence-band top lies 0.80 eV below r²SCAN's, and its conduction-band bottom 0.38 eV above r²SCAN's, whose gap is 5.08 eV with the supercell's settings. These values leave out spin–orbit coupling, which narrows the ground state's gap by 0.02 eV. Unless it is said below, a deep level stays put while those edges move, so its depth changes by that edge's shift.", "Each charge's spin was chosen at a k-point that splits degenerate levels, and in PBEsol unless another came close there, so a higher one may be the true one. Only its likeliest places were calculated, so a lower one may have been missed. Only the nearest neighbours are listed, so longer bonds may be left out.", "The remaining notes are on the crystal's structure and ground state.", "The gap in r²SCAN is typically 20 to 30% too narrow, by our tests."], "caution": "Some of these results are doubtful; see the notes after them.", "values": {"stable_charges": null, "transition_levels": null, "formation_energy_with_fermi_level_at_valence_band_top_eV": null, "formation_energy_with_fermi_level_in_mid_gap_eV": null}, "structure": {"cell": {"a": 5.263, "c": 7.517}, "sites": [["Ba", "1a", 0, 0, 0], ["Hf", "1b", 0, 0, 0.5], ["P", "2d", "1/3", "2/3", 0.256], ["O", "2d", "1/3", "2/3", 0.0559], ["O", "6i", 0.1752, 0.8248, 0.3292]], "relaxed_in": "r²SCAN", "starting_structure": "a calculated one from the Materials Cloud three-dimensional crystals database, as copied in the data set Massive Atomic Diversity"}, "ground_state": {"method": "r²SCAN", "program": "our DFT code", "energy_above_hull_meV_per_atom": 8, "magnetic_order": "none"}, "notes_on_the_results": {"notes": ["The defect's levels aren't settled, since at a charge of −2 a run didn't finish or didn't settle.", "The study goes on without counting those runs of the defect, so none of the numbers below is settled. That leaves no calculated state at a charge of −2, though one there may be stable. It may lie far lower, so any formation energy below may be far too high, and any charge beyond those that were calculated is a guess. Started from the distortion around one of the defect's states, the perfect supercell falls by 0.17 eV in PBEsol, and each state's energy may hold a gain of that kind. As the Fermi level rises through the gap, the defect's charge goes from +2 to +1, then 0, then −1. (+2/+1) lies 0.81 eV above the valence-band top and 5.45 eV below the conduction-band bottom. (+1/0) lies 1.89 eV above the valence-band top and 4.37 eV below the conduction-band bottom. (0/−1) lies 3.48 eV above the valence-band top and 2.79 eV below the conduction-band bottom.", "At a charge of −1, with one unpaired electron and 82% of the atoms' spin on one O, it has 2 O at 2.37 Å, 2 Ba at 2.55 Å and 2 P at 2.77 Å, and 2 O atoms have moved 1.0 Å off their sites. At a charge of 0, it has 1 O at 1.52 Å. At a charge of +1, with one unpaired electron and 65% of the atoms' spin on one O, it has 1 O at 1.35 Å. At a charge of +2, it has 2 O at 1.41 to 1.54 Å.", "Formation energy, not settled: 3.02 eV with the Fermi level in mid-gap (0.31 eV at the valence-band top and 0.23 eV at the conduction-band bottom), under the conditions of growth that favour the defect most, with a chemical potential, counted from the element at 0 K, of −1.10 eV for O, in equilibrium with O₂ gas at 1000 K and 1 bar. Under the conditions that favour it least, it costs 2.53 eV more.", "At a charge of −1 the defect can capture a hole from the valence-band top, which frees 3.48 eV. Its luminescence isn't settled, since its levels aren't, so these numbers are only for information. The atoms then move, by 6.3 amu^½ Å in mass-weighted distance, and give 2.70 eV to phonons, so the emission peaks at 0.78 eV. Of that relaxation, 0.39 eV is the correction for the cell's size, mostly for the ions' polarisation beyond it. The motion and its forces are only those within the cell. By the forces that set off that motion, the phonons' mean energy is 42 meV, and so the Huang–Rhys factor is 65. That makes the band 0.79 eV wide at half its height in the cold, and 0.97 eV at 300 K. The two states' parabolas cross 0.06 eV up, which is the classical barrier to capture without light. Any error in HSE06's gap passes into these energies.", "At a charge of −2 at least one starting structure didn't settle, or rearranged the whole cell, and is left out.", "The remaining notes are on the crystal's structure and ground state.", "The crystal lies 8 meV per atom above another structure of this formula, one from the Materials Project in space group C2/m."], "on_the_method": {"known_error": "This sort of defect wasn't checked systematically, but donors' levels deeper than 0.1 eV were 0.4 eV from measured ones on average, and anion vacancies' 0.6 eV; formation energies were 0.5 eV off for Schottky and Frenkel pairs, nearly all in halides, and a like calculation of neutral oxygen vacancies was 0.8 eV off."}}, "run_times": {"this_property": ["Our DFT code, r²SCAN single point (12 atoms, 75 k-points): 4 s on 4 vCPUs (AMD EPYC).", "Our DFT code, HSE06 single point with band energies (12 atoms, 36 k-points, bands at 1 k-point): 23 s on 16 vCPUs (AMD EPYC).", "Our DFT code, r²SCAN single point with band energies (12 atoms, 144 k-points, bands at 4 k-points): 5 s on 4 vCPUs (AMD EPYC).", "Our DFT code, r²SCAN DFPT Γ-point phonons, permittivity and Born charges with their ground state (12 atoms, 75 k-points, further k-points of its own for the field's response): 17 s on 16 vCPUs (AMD EPYC).", "pydefect, finite-size charge corrections, 11 runs: 2 to 3 s each on 4 vCPUs, summing to 25 s.", "Its runs, timed or not, include those on the perfect crystal, and any on an element, but not those behind its hull of competing phases."]}}